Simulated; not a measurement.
{"formula": "BiCu3S3", "space_group": "P2_12_12_1", "property": "relaxed structure and ground state", "method": {"name": "r²SCAN+D4", "program": "dft", "in_general": "The crystal is relaxed with density functional theory in a plane-wave PAW code, using r²SCAN+D4, with spin. That is r²SCAN, a meta-GGA functional, with the D4 correction for dispersion forces. DFT starts from a learned potential's guess (PET-MAD or PET-OMat) where that lies near the starting structure, and from the starting structure too where the guess goes far. A few collinear magnetic orders are tried wherever a moment survives, and the relaxation keeps the starting symmetry unless such an order lowers it. All this is at 0 K, for perfectly ordered crystals, without zero-point energy, spin–orbit coupling or a Hubbard U. D4 adds an attraction between pairs of atoms, whose strength goes by their elements, their numbers of neighbours and their estimated charges, and a term for triples. For many elements the pairs' strength can change abruptly with the number of neighbours, which put steps of up to 40 meV per atom in the energies of their measured crystals as we scaled the cells. Such steps turned up with Be, Na, Mg, K, Ca, Cr, Mn, Fe, Co, Ni, Rb, Sr, Tc, Ru, Pd, In, Sn, Cs, Ba, Eu, Re, Os, Tl and Pb, though seldom with some of them. Smaller ones, of up to about 7 meV per atom, also turned up with some of the other elements, most often Mo and W.", "caveats": ["Spin–orbit coupling, which is left out, may narrow or close this gap. In our tests on 266 insulators with bismuth, pooled over methods from PBE and r²SCAN to hybrids and G₀W₀, it took 0.45 eV off the gap in the median, and up to 1.7."]}, "values": {"volume_Å3_per_atom": 18.68, "density_g_per_cm3": 6.3, "formation_energy_eV_per_atom": -0.29, "band_gap_eV": 0.95, "least_direct_gap_eV": 1.14, "magnetic_order": "none"}, "structure": {"cell": {"a": 6.631, "b": 7.521, "c": 10.488}, "sites": [["Bi", "4a", 0.1257, 0.1833, 0.26], ["Cu", "4a", 0.0268, 0.5515, 0.5436], ["Cu", "4a", 0.0611, 0.1859, 0.5987], ["Cu", "4a", 0.1263, 0.3643, 0.9152], ["S", "4a", 0.0927, 0.8081, 0.4267], ["S", "4a", 0.1036, 0.8215, 0.0649], ["S", "4a", 0.1184, 0.5527, 0.7487]], "relaxed_in": "r²SCAN+D4", "starting_structure": "a measured one from the Crystallography Open Database", "before_relaxation": {"space_group": "P2_12_12_1", "cell": {"a": 6.716, "b": 7.723, "c": 10.395}, "sites": [["Bi", "4a", 0.1286, 0.1972, 0.256], ["Cu", "4a", 0.0263, 0.5573, 0.5356], ["Cu", "4a", 0.0784, 0.1904, 0.6047], ["Cu", "4a", 0.1376, 0.3518, 0.9017], ["S", "4a", 0.0862, 0.8214, 0.4305], ["S", "4a", 0.0922, 0.8177, 0.0633], ["S", "4a", 0.1092, 0.5542, 0.7462]]}}, "measured": ["Measured at an unlisted temperature: a = 6.716 Å, b = 7.723 Å and c = 10.395 Å (Kocman and Nuffield, Acta Crystallographica B, 1973; COD 9007578). The relaxed volume is 3.0% smaller. In the measured cell, the relaxed fractional coordinates put every atom within 0.19 Å of its measured place."], "notes_on_the_results": {"notes": ["Relaxed BiCu₃S₃: space group P2_12_12_1, 28 atoms in the primitive cell, 18.68 Å³ per atom, 6.30 g/cm³", "Neighbours: Bi has 5 S (3 at 2.60 to 2.61 and 2 at 3.33 to 3.41 Å) and 3 Cu (1 at 3.39, 1 at 3.48 and 1 at 3.58 Å) [2 more S at 3.67 to 3.72 Å]. Cu1 has 4 S (3 at 2.23 to 2.33 and 1 at 3.08 Å) and 3 Cu (1 at 2.60, 1 at 2.74 and 1 at 2.82 Å) [CuS₄, with angles of 87 to 127°]. Cu2 has 4 S (3 at 2.23 to 2.28 and 1 at 3.20 Å) and 2 Cu at 2.72 and 2.82 Å [CuS₃ trigonal plane; 1 more S at 3.37 Å]. Cu3 has 3 S (1 at 2.24, 1 at 2.25 and 1 at 2.27 Å) and 3 Cu (1 at 2.60, 1 at 2.72 and 1 at 2.74 Å). S1 has 4 Cu (3 at 2.24 to 2.33 and 1 at 3.08 Å) and 2 Bi at 2.61 and 3.33 Å. S2 has 3 Cu (1 at 2.24, 1 at 2.25 and 1 at 2.28 Å) and 2 Bi at 2.60 and 3.41 Å. S3 has 4 Cu (2 at 2.23, 1 at 2.25 and 1 at 3.20 Å) and 1 Bi at 2.61 Å.", "DFT ends in this structure both from the starting structure and from a learned potential's guess.", "Formation energy: −0.290 eV per atom, from rhombohedral Bi (space group R-3m), fcc Cu (space group Fm-3m) and orthorhombic S₈ (space group Fddd).", "Magnetism: no moments survive from a start with parallel spins.", "Band gap (r²SCAN+D4): 0.95 eV, indirect, from a point near k = (0, 0.22, 0) to a point near k = (0.5, 0.12, 0.5). The least direct gap is 1.14 eV, at a point near k = (0, 0.25, 0). Spin–orbit coupling, which is left out, may narrow or close this gap. In our tests on 266 insulators with bismuth, pooled over methods from PBE and r²SCAN to hybrids and G₀W₀, it took 0.45 eV off the gap in the median, and up to 1.7. Here k is in the reciprocal axes of the conventional cell."]}, "run_times": {"this_calculation": ["The learned potential PET-MAD, first guess at the structure, which DFT may not use (28 atoms): 15 s on 4 vCPUs (Intel Xeon).", "r²SCAN+D4 single point, 2 runs (28 atoms, 24 k-points, spin-polarised): 71 s each on 4 vCPUs (AMD EPYC).", "r²SCAN+D4 single point, 2 runs (28 atoms): 17 s (72 k-points) and 23 s (96 k-points) on 16 vCPUs (AMD EPYC).", "r²SCAN+D4 relaxation, 2 runs (28 atoms): 19 s (24 k-points, 5 steps) and 41 s (36 k-points, 12 steps) on 16 vCPUs (AMD EPYC).", "r²SCAN+D4 single point with band energies, 2 runs (28 atoms, 54 k-points): 55 s (bands at 43 k-points) and 89 s (bands at 80 k-points) on 16 vCPUs.", "Together these used 76 vCPU-minutes."]}}